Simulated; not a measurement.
{"formula": "Ag2RuF6", "space_group": "P4/mnc", "property": "electric field gradients and quadrupole couplings", "method": {"name": "r²SCAN", "program": "dft", "known_error": "In our tests on 74 crystals, none a known magnet or with a U, 83 quadrupole couplings lay typically 10% from the measured ones, but small ones can be far off, and in four salts with nearly degenerate d orbitals Fe's Mössbauer splittings were mostly 1.6 to 3 times too large."}, "notes": ["The gradients are for atoms at rest. Vzz is the tensor's principal value of largest size. A coupling is the size of eQVzz/h, for the isotope's tabulated quadrupole moment Q (Stone, IAEA, INDC(NDS)-0833, 2021). A site's number counts its element's sites in the structure's order.", "The gradients are those of the magnetic state, whose order, uneven filling of the orbitals or slight distortion can give a site a gradient or an asymmetry that the structure's symmetry forbids. Where it makes a site's atoms differ, the largest is given. An NQR line leaves out the hyperfine field of that order, which would split it.", "The remaining notes are on the crystal's structure and ground state.", "r²SCAN can choose the wrong magnetic order, or give one to a crystal that really has none."], "caution": "The crystal's structure or ground state is in some doubt; see the notes after the results.", "structure": {"cell": {"a": 5.857, "c": 7.698}, "sites": [["Ag", "4d", 0, 0.5, 0.25], ["Ru", "2a", 0, 0, 0], ["F", "4e", 0, 0, 0.244], ["F", "8h", 0.1482, 0.2989, 0]], "relaxed_in": "r²SCAN", "starting_structure": "a calculated one from the Alexandria database"}, "values": {"sites": {"Ag": {"Vzz_1e21_V_per_m2": 9.23, "asymmetry": 0.47}, "Ru": {"Vzz_1e21_V_per_m2": 18.6, "asymmetry": 0.0, "Vzz_axis": "along c (towards a neighbouring F)", "isotope": "101Ru", "quadrupole_coupling_size_MHz": 207, "highest_NQR_line_MHz": 62.0}, "F1": {"Vzz_1e21_V_per_m2": 10.1, "asymmetry": 0.0}, "F2": {"Vzz_1e21_V_per_m2": 11.3, "asymmetry": 0.71}}}, "ground_state": {"method": "r²SCAN", "program": "dft", "energy_above_hull_meV_per_atom": 32, "magnetic_order": "antiferromagnetic"}, "notes_on_the_results": {"notes": ["By Löwdin's projections, Ru's d orbitals hold 5.90 electrons, and dxy + dx²−y² − (dxz + dyz)/2 − dz² is +0.68, with z along the axis of Vzz. These counts move charge from anions to cations, so they compare only between sites with like neighbours, and to about 0.03 electron. A positive imbalance makes Vzz more positive, but uneven p orbitals, which aren't counted, often outweigh it.", "The remaining notes are on the crystal's structure and ground state.", "The crystal lies 32 meV per atom above another structure of this formula, one from OQMD in space group P4_2/mnm.", "Without a U, the gap in r²SCAN of a compound with moments on an open d shell can be several times too narrow.", "The ground state leaves out spin–orbit coupling, which is strong on Ru, and can change or remove the moments, and with them the order and any gap."]}, "run_times": {"this_property": ["r²SCAN single point with electric field gradients (18 atoms, 150 k-points, spin-polarised): 14 s on 16 vCPUs (AMD EPYC).", "r²SCAN single point (18 atoms, 150 k-points, spin-polarised): 24 s on 16 vCPUs (AMD EPYC).", "Together these used 10 vCPU-minutes."]}}